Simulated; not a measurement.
{"material": "amorphous SiO₂/largely crystalline HfO₂ with an oxide layer of 50% Ce and 50% Li", "family": "dipole layers between amorphous silica and largely crystalline hafnia", "design": {"dopant": "Li", "codopant": "Ce", "share": 50}, "added_cations_1e14_per_cm2": {"Ce": 3.63, "Li": 3.63}, "method": "Learned potentials made this structure. NEP89 quenched the two films, and PET-MAD relaxed them, and then, with every mass set to 25 u, melted the middle of the stack at 5000 K, held it at 3200 K for 4.5 ps, cooled it to 1400 K in 9 ps and then to 100 K, and relaxed it. r²SCAN at 500 eV (PAW, Γ point, dipole correction) then relaxed it for up to 12 steps, towards 0.12 eV/Å. Atoms tagged 0 stayed where the potentials put them, and those tagged 2 moved as one body. The undoped stacks' and crystalline oxides' values were calculated beforehand in the DFT code, with the same PAW files. A threshold shift is the vacuum step of a blank, which is the same stack with a layer of HfO₂, less this stack's.", "check_against_measurements": "This method missed its check: for six elements, differences between mean shifts were 0.32 V off, where 0.25 was allowed and predicting no change gives 0.44. That supports a large change's direction, and not its size. The other quantities are unchecked. No measured shift was compared for Ce. No measured shift was compared for Li.", "limits": "There is no silicon channel, gate metal or fixed charge, and the layer was put at the interface by hand. The potentials have no explicit long-range electrostatics. PET-MAD's energies favour large dipoles more than r²SCAN's do, so it probably exaggerates differences between layers. The slab's free faces can set its gap. The melt's height is fixed by an assumed volume for each oxide, which the added thickness mostly repeats.", "note": "This is one small glass. Its step scatters from glass to glass by 0.6 to 1.2 V, depending on the layer, so only the mean of many is a prediction. A state's shares are as the DFT code divides it among the atoms, and another division would give other shares.", "zero_of_the_shifts": "The blank only adds HfO₂ to HfO₂, which should shift nothing, yet its vacuum step lies 0.26 ± 0.05 V from that of the stack with no layer, for an unknown cause. So the zero of these shifts is unsure by about that much, and those from the blank were mostly more negative than the measured ones.", "threshold_shift_of_all_cells_V": {"mean": -0.729, "standard_error": 0.064, "cells": 121, "mean_from_the_stack_with_no_layer": -0.467}, "r2SCAN": {"vacuum_step_hafnia_less_silica_eV": -1.224, "slab_gap_eV": 0.468, "highest_filled_state_shares": {"O": 0.94, "Si": 0.05, "Hf": 0.0, "Li": 0.01, "Ce": 0.0}, "lowest_empty_state_shares": {"O": 0.03, "Si": 0.0, "Hf": 0.0, "Li": 0.0, "Ce": 0.97}, "threshold_shift_V": -0.399, "largest_force_left_eV_per_angstrom": 0.115, "dopants": {"Ce": {"effective_coordination_number": 4.6, "oxygen_bond_angstrom": 2.2, "share_of_its_oxygens_on_Si": 0.47, "share_of_its_oxygens_on_Hf": 0.59}, "Li": {"effective_coordination_number": 3.21, "oxygen_bond_angstrom": 1.931, "share_of_its_oxygens_on_Si": 0.36, "share_of_its_oxygens_on_Hf": 0.64}}, "Si_O_Si_bridges": 42, "oxygens_on_one_Si": 12, "O_O_bonds": 0}, "structure_from_the_learned_potentials": {"cell_angstrom": [10.5, 10.5, 28.0], "elements": "O Si O Si O O O Si Si Si Si O O O O O O O Si O O O O O O O O Si Si O O O Si Si Si Si O O O O O Si O Si Si O O Si O O O Si Si Si O O Si O O O O O O O O O O Si Si O O Si O O O O Hf O Hf O Hf O O O O O O O Hf O O O O Hf O Hf Hf Hf Hf Hf O O O O O O O O Hf Hf O O O O O O O O Hf Hf O O Hf O Hf O O Hf O Hf O Hf O O Hf O Hf O Hf Hf O Hf O O O Li Li Ce Li O O Ce O O O Ce Ce O O O O Li", "tags": "111000110111011110001100110111010010110011110001111000000001000001000001122112111111121221121221221122221211112111222112122222222112112122121122111111111111111111", "positions_angstrom": [[1.388, 7.085, 15.717], [5.241, 4.09, 13.187], [6.202, 2.672, 9.445], [8.991, 2.382, 6.18], [5.299, 9.043, 7.079], [9.316, 6.219, 5.094], [5.214, 0.011, 14.136], [8.753, 0.856, 11.367], [4.609, 7.704, 7.662], [0.541, 5.003, 10.284], [7.991, 2.654, 13.83], [1.876, 10.114, 9.942], [9.418, 9.768, 7.441], [0.421, 4.065, 11.607], [7.065, 5.418, 9.559], [5.159, 9.069, 11.904], [4.323, 5.144, 9.435], [3.86, 3.095, 7.967], [1.38, 1.75, 6.539], [6.755, 5.609, 5.086], [5.584, 6.658, 11.221], [4.659, 7.978, 9.262], [10.026, 8.776, 5.093], [5.055, 3.831, 5.827], [5.586, 4.213, 11.573], [8.402, 1.217, 9.868], [8.08, 2.36, 7.534], [4.636, 7.912, 10.879], [1.682, 7.351, 11.89], [0.769, 8.73, 12.015], [10.437, 7.407, 7.291], [8.361, 2.059, 12.367], [5.292, 5.45, 5.76], [2.692, 6.386, 6.111], [2.654, 0.875, 9.252], [8.342, 5.941, 8.719], [3.11, 7.698, 11.294], [9.675, 5.31, 9.446], [0.071, 2.704, 6.452], [8.96, 0.892, 5.475], [1.815, 4.346, 9.464], [5.135, 9.015, 13.562], [1.33, 1.352, 13.683], [0.546, 9.732, 10.725], [9.948, 10.167, 5.943], [8.339, 5.241, 7.279], [8.464, 3.611, 5.261], [7.267, 1.729, 8.803], [8.186, 9.948, 11.957], [10.395, 0.606, 11.308], [4.026, 3.02, 13.075], [4.161, 2.634, 6.445], [5.199, 0.071, 7.594], [8.218, 5.172, 5.66], [0.951, 0.298, 5.94], [2.693, 2.35, 5.773], [10.4, 7.28, 5.66], [2.547, 5.174, 7.204], [3.906, 0.121, 8.572], [10.139, 8.833, 9.733], [8.208, 7.57, 8.56], [5.4, 6.366, 7.127], [3.919, 6.022, 5.076], [6.625, 0.3, 8.301], [1.715, 1.569, 8.102], [3.034, 1.868, 10.479], [4.995, 1.237, 6.468], [9.597, 8.398, 8.291], [3.162, 4.442, 8.532], [3.12, 7.67, 7.005], [1.366, 6.71, 5.259], [5.683, 5.274, 10.352], [3.033, 5.374, 16.815], [1.83, 9.694, 22.919], [1.832, 6.196, 22.924], [9.747, 1.063, 17.523], [6.521, 4.463, 18.645], [1.829, 2.693, 22.92], [4.785, 7.87, 18.401], [1.739, 6.593, 13.287], [8.231, 1.017, 18.766], [8.188, 5.771, 18.936], [3.093, 2.524, 17.974], [4.781, 2.724, 15.717], [1.205, 2.552, 16.236], [4.236, 4.446, 20.91], [6.685, 3.6, 13.781], [9.485, 4.451, 20.909], [2.981, 7.944, 22.495], [2.846, 7.774, 18.307], [4.367, 0.133, 16.787], [9.489, 7.944, 20.91], [0.042, 8.115, 17.777], [2.978, 0.944, 22.492], [6.756, 0.946, 21.106], [9.715, 4.407, 18.765], [0.395, 9.694, 21.39], [5.646, 6.195, 21.394], [1.442, 6.52, 17.666], [8.842, 7.779, 18.735], [9.482, 0.95, 20.907], [1.51, 4.446, 21.105], [9.522, 9.698, 22.858], [9.52, 2.698, 22.86], [8.356, 9.607, 19.182], [9.523, 6.196, 22.866], [8.135, 3.148, 18.763], [9.364, 3.36, 14.377], [4.427, 0.954, 18.658], [6.708, 6.677, 15.805], [6.76, 4.447, 21.104], [6.578, 4.938, 16.749], [0.409, 2.798, 19.258], [10.494, 5.043, 16.966], [4.232, 0.945, 20.91], [7.083, 6.195, 22.923], [4.273, 9.696, 22.868], [4.846, 7.296, 16.387], [5.813, 1.088, 15.73], [8.227, 0.946, 22.492], [6.674, 0.991, 17.574], [4.273, 6.193, 22.863], [8.232, 7.945, 22.494], [1.515, 7.945, 21.104], [2.978, 4.443, 22.494], [7.079, 2.698, 22.921], [6.763, 7.944, 21.106], [5.642, 2.697, 21.394], [7.081, 9.694, 22.92], [1.322, 1.483, 17.995], [4.796, 5.409, 14.06], [5.643, 9.694, 21.395], [5.326, 9.64, 19.232], [2.521, 0.167, 18.83], [0.393, 2.696, 21.391], [9.603, 9.429, 14.687], [8.23, 4.446, 22.493], [1.507, 0.945, 21.103], [3.034, 3.483, 16.185], [0.395, 6.196, 21.394], [0.355, 6.053, 19.323], [3.207, 6.496, 14.879], [4.238, 7.951, 20.913], [4.269, 2.695, 22.862], [6.46, 8.158, 14.109], [4.936, 2.448, 10.662], [1.792, 9.263, 17.918], [2.009, 2.681, 12.327], [3.13, 10.013, 15.49], [1.29, 10.39, 16.344], [2.082, 4.458, 14.56], [8.604, 8.383, 13.322], [7.745, 1.442, 14.889], [3.772, 8.318, 14.135], [7.422, 7.742, 17.256], [10.344, 1.032, 15.237], [0.02, 5.212, 14.736], [8.613, 6.509, 14.639], [0.933, 6.493, 10.764], [5.526, 2.727, 19.261], [5.514, 6.197, 19.214], [0.299, 8.679, 15.984]]}, "structure_after_r2SCAN": {"cell_angstrom": [10.5, 10.5, 28.0], "elements": "O Si O Si O O O Si Si Si Si O O O O O O O Si O O O O O O O O Si Si O O O Si Si Si Si O O O O O Si O Si Si O O Si O O O Si Si Si O O Si O O O O O O O O O O Si Si O O Si O O O O Hf O Hf O Hf O O O O O O O Hf O O O O Hf O Hf Hf Hf Hf Hf O O O O O O O O Hf Hf O O O O O O O O Hf Hf O O Hf O Hf O O Hf O Hf O Hf O O Hf O Hf O Hf Hf O Hf O O O Li Li Ce Li O O Ce O O O Ce Ce O O O O Li", "tags": "111000110111011110001100110111010010110011110001111000000001000001000001122112111111121221121221221122221211112111222112122222222112112122121122111111111111111111", "positions_angstrom": [[1.385, 6.884, 15.543], [5.293, 3.974, 13.136], [6.222, 2.659, 9.455], [8.991, 2.382, 6.18], [5.299, 9.043, 7.079], [9.316, 6.219, 5.094], [5.326, -0.088, 14.011], [8.751, 0.777, 11.307], [4.609, 7.704, 7.662], [0.528, 4.994, 10.274], [8.033, 2.551, 13.782], [1.878, 10.106, 9.925], [9.418, 9.768, 7.441], [0.402, 4.094, 11.626], [7.071, 5.414, 9.556], [5.178, 9.02, 11.828], [4.318, 5.128, 9.447], [3.86, 3.095, 7.967], [1.38, 1.75, 6.539], [6.755, 5.609, 5.086], [5.574, 6.583, 11.234], [4.738, 7.947, 9.242], [10.026, 8.776, 5.093], [5.055, 3.831, 5.827], [5.636, 4.143, 11.541], [8.443, 1.188, 9.815], [8.08, 2.36, 7.534], [4.665, 7.848, 10.836], [1.731, 7.301, 11.826], [0.854, 8.695, 12.008], [10.437, 7.407, 7.291], [8.372, 1.972, 12.312], [5.292, 5.45, 5.76], [2.692, 6.386, 6.111], [2.65, 0.864, 9.236], [8.342, 5.941, 8.719], [3.122, 7.65, 11.165], [9.66, 5.291, 9.45], [0.071, 2.704, 6.452], [8.96, 0.892, 5.475], [1.816, 4.334, 9.479], [5.168, 8.919, 13.471], [1.385, 1.271, 13.548], [0.575, 9.684, 10.723], [9.948, 10.167, 5.943], [8.339, 5.241, 7.279], [8.464, 3.611, 5.261], [7.279, 1.719, 8.792], [8.13, 9.87, 11.852], [10.382, 0.526, 11.318], [4.087, 2.905, 13.001], [4.161, 2.634, 6.445], [5.199, 0.071, 7.594], [8.218, 5.172, 5.66], [0.951, 0.298, 5.94], [2.693, 2.35, 5.773], [10.4, 7.28, 5.66], [2.547, 5.174, 7.204], [3.906, 0.121, 8.572], [10.145, 8.796, 9.744], [8.208, 7.57, 8.56], [5.4, 6.366, 7.127], [3.919, 6.022, 5.076], [6.625, 0.3, 8.301], [1.715, 1.569, 8.102], [3.038, 1.865, 10.45], [4.995, 1.237, 6.468], [9.597, 8.398, 8.291], [3.162, 4.442, 8.532], [3.12, 7.67, 7.005], [1.366, 6.71, 5.259], [5.694, 5.215, 10.335], [3.02, 5.171, 16.653], [1.861, 9.452, 22.717], [1.862, 5.954, 22.721], [9.757, 0.8, 17.342], [6.547, 4.235, 18.461], [1.86, 2.452, 22.717], [4.784, 7.636, 18.271], [1.874, 6.451, 13.16], [8.252, 0.782, 18.611], [8.209, 5.544, 18.762], [3.086, 2.304, 17.827], [4.801, 2.609, 15.62], [1.205, 2.323, 16.092], [4.266, 4.204, 20.707], [6.735, 3.504, 13.741], [9.516, 4.21, 20.706], [3.012, 7.703, 22.292], [2.853, 7.56, 18.105], [4.359, 0.001, 16.586], [9.52, 7.702, 20.708], [0.054, 7.904, 17.612], [3.009, 0.702, 22.29], [6.787, 0.705, 20.904], [9.725, 4.174, 18.57], [0.426, 9.452, 21.188], [5.677, 5.954, 21.192], [1.439, 6.313, 17.504], [8.848, 7.552, 18.556], [9.513, 0.709, 20.705], [1.541, 4.204, 20.903], [9.552, 9.456, 22.656], [9.55, 2.456, 22.657], [8.322, 9.364, 19.003], [9.554, 5.954, 22.663], [8.154, 2.917, 18.538], [9.41, 3.255, 14.299], [4.438, 0.734, 18.491], [6.714, 6.453, 15.617], [6.791, 4.205, 20.901], [6.63, 4.733, 16.568], [0.406, 2.563, 19.062], [10.495, 4.843, 16.752], [4.262, 0.704, 20.707], [7.113, 5.954, 22.72], [4.303, 9.455, 22.665], [4.867, 7.085, 16.228], [5.841, 0.969, 15.616], [8.258, 0.704, 22.289], [6.687, 0.752, 17.435], [4.303, 5.951, 22.66], [8.262, 7.703, 22.291], [1.546, 7.703, 20.901], [3.009, 4.202, 22.291], [7.11, 2.456, 22.718], [6.793, 7.702, 20.903], [5.673, 2.455, 21.191], [7.112, 9.452, 22.718], [1.333, 1.241, 17.84], [4.856, 5.303, 13.992], [5.674, 9.453, 21.192], [5.331, 9.407, 19.03], [2.53, -0.088, 18.645], [0.424, 2.454, 21.188], [9.611, 9.254, 14.474], [8.26, 4.204, 22.291], [1.538, 0.703, 20.9], [3.015, 3.278, 16.06], [0.426, 5.955, 21.191], [0.384, 5.802, 19.127], [3.282, 6.392, 14.789], [4.268, 7.709, 20.71], [4.3, 2.453, 22.66], [6.466, 7.999, 13.967], [4.952, 2.369, 10.668], [1.799, 9.035, 17.725], [2.032, 2.678, 12.282], [3.111, 9.858, 15.32], [1.302, 10.154, 16.155], [2.071, 4.242, 14.383], [8.544, 8.24, 13.123], [7.803, 1.324, 14.816], [3.8, 8.247, 14.057], [7.481, 7.502, 17.033], [10.358, 0.829, 15.085], [0.081, 5.099, 14.557], [8.636, 6.377, 14.375], [0.891, 6.498, 10.725], [5.549, 2.496, 19.061], [5.539, 5.961, 19.025], [0.285, 8.476, 15.801]]}, "run_times": ["melt and quench of 2 cells with the learned potential PET-MAD, 64 runs (162 atoms): 2,129 to 5,358 s each on 4 vCPUs (AMD EPYC, Intel Xeon).", "r²SCAN relaxation, 128 runs (162 atoms): 332 to 5,263 s each on 16 vCPUs (AMD EPYC, Intel Xeon).", "HSE06 single point, 4 runs (162 atoms): 456 to 1,578 s each on 16 vCPUs (AMD EPYC, Intel Xeon)."]}